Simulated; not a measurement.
{"material": "amorphous P₀.₈Ti₀.₂O₂.₄ on Si", "family": "amorphous insulators on silicon, germanium and other cubic channels", "design": {"channel": "Si", "host": "P", "guest": "Ti", "share": 0.2, "nitrogen": 0}, "what": "one cell of amorphous P₀.₈Ti₀.₂O₂.₄", "formula": "Ti6O72P24", "method": "Quenched from the melt with the learned potential PET-MAD, which also gave the vibrations, and relaxed with its cell in r²SCAN (our DFT code). The gap with vibrations is from one snapshot, so its difference from the gap at rest is noisy. A gap is at Γ. It passes over one filled level for every 20 anions, and up to as many empty ones that are spread over fewer than ten atoms. The optical permittivity is from r²SCAN in VASP.", "check_against_measurements": {"summary": "This method failed its check, against internal photoemission from one group on 12 channels and photoemission from seven groups on silicon. Between channels, a change in the insulator's conduction edge over the channel's valence edge was 0.68 eV off (root mean square), where 0.5 was allowed and predicting no change gives 0.70. A change of insulator was 0.69 eV off for electrons, against 0.64, and 0.87 for holes, against 0.92. Without silica, both were about twice as far off as predicting no change. Against internal photoemission, the conduction edges of insulators other than silica lay 0.5 eV too low on silicon, on average, and 0.5 eV too high on germanium. Barriers for holes were 0.7 eV too high on average, and Al₂O₃'s and HfO₂'s on silicon 0.9 to 2.3 eV too high. Nine of the alloy channels weren't compared, SiGe among them. The channel's gap, which the barrier for electrons subtracts, is unchecked, as are the density, the permittivity and the bonds.", "properties": {}}, "caveats": ["By our own rule, a cell is partly crystallised if its cations' strongest Bragg peak is over half a perfect crystal's. Glassy ones have 0.15 to 0.4 of it, and some lie between.", "The hybrid's gaps of these glasses can miss those of real films by about 2 eV either way. Silica's is 9.9 eV against a measured 8.9 (Afanas'ev and Stesmans, 2000)."], "quench_ps": 14.4, "partly_crystallised": false, "density_g_cm3": 2.176, "optical_permittivity_zz": 2.475, "gap_ev": {"r2scan": 3.194, "hse06": 4.475, "dielectric_dependent_pbe0": 6.836, "dielectric_dependent_pbe0_with_vibrations": 6.573}, "cations": {"P": {"anions_around": 4.0, "median_bond_angstrom": 1.556}, "Ti": {"anions_around": 5.667, "median_bond_angstrom": 1.922}}, "largest_force_left_ev_angstrom": 0.047, "structure_from_learned_potential": {"lattice_angstrom": [[12.011, 0.0, 0.0], [0.0, 12.011, 0.0], [0.0, 0.0, 12.011]], "sites_fractional": [["O", 0.8323, 0.2263, 0.8297], ["O", 0.2002, 0.2161, 0.9005], ["O", 0.2266, 0.6956, 0.1631], ["O", 0.7735, 0.9775, 0.1319], ["Ti", 0.371, 0.8499, 0.6665], ["O", 0.9269, 0.2414, 0.6376], ["O", 0.7072, 0.7899, 0.0115], ["O", 0.3124, 0.7655, 0.9758], ["O", 0.8346, 0.9037, 0.3393], ["Ti", 0.7813, 0.8281, 0.1427], ["P", 0.92, 0.755, 0.5585], ["P", 0.9095, 0.1776, 0.7456], ["O", 0.93, 0.4569, 0.6912], ["O", 0.4378, 0.5737, 0.5142], ["P", 0.4189, 0.0589, 0.5144], ["O", 0.8286, 0.5889, 0.174], ["O", 0.6979, 0.1565, 0.6124], ["P", 0.0238, 0.9079, 0.0839], ["O", 0.1369, 0.8519, 0.0464], ["O", 0.8018, 0.1695, 0.0643], ["O", 0.659, 0.6967, 0.8232], ["O", 0.0635, 0.3536, 0.8102], ["O", 0.2425, 0.5114, 0.8634], ["O", 0.9703, 0.4761, 0.2816], ["P", 0.6175, 0.4317, 0.9342], ["O", 0.5, 0.1597, 0.5592], ["P", 0.7926, 0.1008, 0.173], ["P", 0.4681, 0.6021, 0.6341], ["O", 0.936, 0.8905, 0.5309], ["O", 0.6786, 0.8904, 0.8272], ["O", 0.6616, 0.7839, 0.2296], ["O", 0.0249, 0.4775, 0.4856], ["O", 0.1585, 0.3965, 0.3337], ["O", 0.3603, 0.88, 0.8177], ["Ti", 0.5769, 0.6136, 0.4426], ["P", 0.6405, 0.7954, 0.9029], ["O", 0.5931, 0.6319, 0.6243], ["P", 0.9722, 0.4477, 0.8093], ["P", 0.5359, 0.7512, 0.2292], ["Ti", 0.9287, 0.375, 0.5489], ["O", 0.3421, 0.0999, 0.432], ["O", 0.595, 0.7791, 0.4644], ["P", 0.7222, 0.4627, 0.4107], ["O", 0.5973, 0.447, 0.4217], ["O", 0.8862, 0.4301, 0.8978], ["Ti", 0.6655, 0.7933, 0.6901], ["P", 0.1584, 0.5977, 0.8615], ["P", 0.0338, 0.0663, 0.2636], ["P", 0.0842, 0.2399, 0.884], ["O", 0.8602, 0.0607, 0.7024], ["O", 0.0327, 0.5588, 0.8384], ["O", 0.0605, 0.8658, 0.7983], ["O", 0.5852, 0.5283, 0.9979], ["O", 0.8695, 0.3843, 0.1234], ["O", 0.9914, 0.9999, 0.0122], ["O", 0.0006, 0.2531, 0.9795], ["O", 0.5287, 0.8381, 0.6741], ["O", 0.518, 0.9783, 0.4644], ["O", 0.9255, 0.6918, 0.4558], ["O", 0.9354, 0.8158, 0.1078], ["O", 0.3903, 0.8181, 0.4992], ["O", 0.7139, 0.1396, 0.2565], ["P", 0.4939, 0.8517, 0.4375], ["P", 0.7715, 0.0472, 0.6073], ["O", 0.5084, 0.3637, 0.8716], ["Ti", 0.8499, 0.2975, 0.9944], ["O", 0.6935, 0.3422, 0.975], ["O", 0.4637, 0.482, 0.7012], ["O", 0.3802, 0.0023, 0.6214], ["O", 0.4778, 0.8458, 0.3083], ["O", 0.9177, 0.1071, 0.2196], ["O", 0.769, 0.4222, 0.2963], ["O", 0.0029, 0.0254, 0.3902], ["O", 0.1214, 0.1475, 0.2623], ["O", 0.0549, 0.9484, 0.2088], ["O", 0.5748, 0.3107, 0.669], ["O", 0.4791, 0.7428, 0.1238], ["O", 0.7336, 0.5895, 0.4239], ["O", 0.5524, 0.122, 0.7686], ["O", 0.4008, 0.9588, 0.0141], ["P", 0.2091, 0.7413, 0.0535], ["P", 0.8604, 0.4775, 0.2112], ["O", 0.0251, 0.1505, 0.7975], ["O", 0.9727, 0.3072, 0.4128], ["O", 0.529, 0.6445, 0.3039], ["O", 0.709, 0.9434, 0.6175], ["P", 0.5473, 0.4029, 0.7548], ["O", 0.3906, 0.6776, 0.6938], ["P", 0.8978, 0.9587, 0.4275], ["P", 0.3972, 0.8639, 0.9403], ["O", 0.6551, 0.4595, 0.7994], ["P", 0.1141, 0.7953, 0.7158], ["O", 0.1363, 0.6628, 0.9731], ["O", 0.0276, 0.7361, 0.6329], ["O", 0.8167, 0.7515, 0.6329], ["O", 0.8292, 0.0587, 0.4915], ["P", 0.5747, 0.175, 0.6632], ["O", 0.1732, 0.6855, 0.7671], ["O", 0.5125, 0.7971, 0.9256], ["O", 0.784, 0.3999, 0.5037], ["P", 0.0456, 0.41, 0.3725], ["O", 0.211, 0.8382, 0.6452]]}, "structure_after_r2scan": {"lattice_angstrom": [[11.317, 0.513, 0.484], [0.513, 12.45, -0.499], [0.484, -0.499, 11.885]], "sites_fractional": [["O", 0.8195, 0.2047, 0.8374], ["O", 0.2168, 0.1505, 0.8641], ["O", 0.2129, 0.7142, 0.1444], ["O", 0.7421, 0.0044, 0.1493], ["Ti", 0.3461, 0.8715, 0.7005], ["O", 0.9034, 0.2502, 0.6437], ["O", 0.7148, 0.8215, 0.0122], ["O", 0.3424, 0.7699, 0.9694], ["O", 0.8389, 0.8995, 0.3137], ["Ti", 0.7727, 0.8613, 0.1523], ["P", 0.9293, 0.7578, 0.5288], ["P", 0.9003, 0.1717, 0.7331], ["O", 0.9866, 0.4445, 0.6971], ["O", 0.4397, 0.6065, 0.5282], ["P", 0.3728, 0.0674, 0.5476], ["O", 0.9056, 0.5498, 0.204], ["O", 0.6727, 0.1595, 0.6105], ["P", 0.02, 0.9031, 0.0497], ["O", 0.1291, 0.8263, 0.9902], ["O", 0.7848, 0.1731, 0.0697], ["O", 0.6351, 0.7335, 0.8316], ["O", 0.1005, 0.3188, 0.8087], ["O", 0.274, 0.4885, 0.7841], ["O", 0.0245, 0.379, 0.2621], ["P", 0.6345, 0.4496, 0.9288], ["O", 0.4577, 0.1609, 0.588], ["P", 0.7763, 0.1217, 0.1831], ["P", 0.4745, 0.6295, 0.6486], ["O", 0.9384, 0.8884, 0.502], ["O", 0.6928, 0.9084, 0.8254], ["O", 0.6564, 0.7967, 0.2339], ["O", 0.0196, 0.4658, 0.4644], ["O", 0.2156, 0.3675, 0.3596], ["O", 0.3435, 0.9188, 0.8514], ["Ti", 0.5851, 0.6286, 0.4422], ["P", 0.6429, 0.8348, 0.9115], ["O", 0.6035, 0.6587, 0.6286], ["P", 0.0054, 0.4196, 0.8177], ["P", 0.5316, 0.753, 0.2337], ["Ti", 0.9453, 0.3745, 0.5577], ["O", 0.2844, 0.1115, 0.4793], ["O", 0.5793, 0.7902, 0.4679], ["P", 0.7399, 0.4661, 0.425], ["O", 0.6063, 0.4638, 0.4287], ["O", 0.8976, 0.4018, 0.8915], ["Ti", 0.6611, 0.8124, 0.693], ["P", 0.1809, 0.5707, 0.8301], ["P", 0.0393, 0.0593, 0.2397], ["P", 0.0983, 0.2002, 0.859], ["O", 0.8567, 0.0632, 0.6755], ["O", 0.062, 0.5188, 0.874], ["O", 0.9768, 0.8022, 0.8066], ["O", 0.6352, 0.5581, 0.9806], ["O", 0.8813, 0.3591, 0.1198], ["O", 0.9784, 0.9876, 0.9817], ["O", 0.0066, 0.2202, 0.961], ["O", 0.5127, 0.8619, 0.686], ["O", 0.4774, 0.9828, 0.477], ["O", 0.9456, 0.6933, 0.4216], ["O", 0.93, 0.8263, 0.0955], ["O", 0.3587, 0.8305, 0.5263], ["O", 0.704, 0.1786, 0.2794], ["P", 0.4638, 0.8579, 0.4526], ["P", 0.755, 0.0504, 0.5951], ["O", 0.4996, 0.4201, 0.8844], ["Ti", 0.8454, 0.2805, 0.9908], ["O", 0.6853, 0.351, 0.9779], ["O", 0.4889, 0.5105, 0.6962], ["O", 0.3361, 0.0148, 0.6547], ["O", 0.4472, 0.8404, 0.3228], ["O", 0.9132, 0.1041, 0.2111], ["O", 0.8076, 0.4062, 0.3164], ["O", 0.0094, 0.0111, 0.3625], ["O", 0.1271, 0.1356, 0.2446], ["O", 0.0714, 0.9495, 0.1644], ["O", 0.5337, 0.3171, 0.6806], ["O", 0.4823, 0.7401, 0.126], ["O", 0.7515, 0.5887, 0.4302], ["O", 0.5321, 0.1453, 0.7899], ["O", 0.3215, 0.9631, 0.0674], ["P", 0.2233, 0.7362, 0.0274], ["P", 0.9079, 0.4359, 0.2201], ["O", 0.0296, 0.1361, 0.7607], ["O", 0.0275, 0.2799, 0.4428], ["O", 0.542, 0.6499, 0.3009], ["O", 0.6944, 0.9533, 0.6111], ["P", 0.5453, 0.4208, 0.7577], ["O", 0.3869, 0.7024, 0.7248], ["P", 0.9001, 0.9531, 0.4039], ["P", 0.3756, 0.8942, 0.9703], ["O", 0.6756, 0.4361, 0.7845], ["P", 0.0778, 0.7686, 0.7246], ["O", 0.2028, 0.6351, 0.9427], ["O", 0.0422, 0.7434, 0.5986], ["O", 0.8178, 0.7623, 0.6101], ["O", 0.8142, 0.0521, 0.4715], ["P", 0.5425, 0.186, 0.6801], ["O", 0.1394, 0.6493, 0.7429], ["O", 0.5167, 0.8851, 0.9632], ["O", 0.7896, 0.4125, 0.5257], ["P", 0.0879, 0.3717, 0.3778], ["O", 0.1826, 0.8367, 0.7112]]}, "run_times": ["r²SCAN and HSE06 on the channel's crystal in our DFT code (8 atoms): 26 s on 16 vCPUs (Intel Xeon).", "melt, quench and vibrations of the glass with PET-MAD, 6 runs (102 atoms): 965 to 1,821 s each on 4 vCPUs (AMD EPYC, Intel Xeon).", "r²SCAN relaxation of the glass in our DFT code, 6 runs (102 atoms): 288 to 1,166 s each on 16 vCPUs (AMD EPYC, Intel Xeon).", "levels of the glass in our DFT code, once with HSE06 and twice with dielectric-dependent PBE0, 6 runs (102 atoms): 188 to 646 s each on 16 vCPUs (AMD EPYC, Intel Xeon).", "melt and quench of the insulator on the channel with PET-MAD, 10 runs (223 atoms): 988 to 1,651 s each on 16 vCPUs (AMD EPYC).", "r²SCAN relaxation of the stack in our DFT code, 10 runs (223 atoms): 173 to 379 s each on 16 vCPUs (AMD EPYC, Intel Xeon)."]}